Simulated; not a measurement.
{"formula": "Cs2PuO4", "space_group": "I4/mmm", "property": "magnetic ground state among collinear orders", "method": {"name": "r²SCAN", "program": "dft", "known_error": "On compounds of Ce, Yb and the actinides in our tests, it told rightly whether a magnet has a net moment or is an antiferromagnet in 29 of 41, and gave moments to 30 of 43 that have no magnetic order."}, "notes": ["The moments are spins alone, and a site's is that within a sphere whose radius is about 0.4 of its atom's shortest bond.", "A label such as O2 counts that element's sites, in the structure's order.", "The values with spin–orbit coupling rest on a further run, with no atom moved and the spins started along c. All the others leave it out. A small change in an actinide's spin doesn't show that the coupling matters little.", "A partly filled 5f shell has several states in r²SCAN, and a calculation can end in one that is up to 0.1 eV per atom above the lowest, with another gap and another ranking of the magnetic orders.", "The moments on plutonium are the spins alone, without the orbital moment, which opposes the spin and is usually as large or larger. The real moments on plutonium, and their order, may be quite different, or they may vanish.", "r²SCAN puts the filled 5f levels of plutonium too high and the empty ones too low, so the real gap may be much wider than r²SCAN's, as it was by 1.5 to 2 eV in our tests of three dioxides.", "The ground state's two gaps alone don't show whether spin–orbit coupling has inverted the bands.", "With spin–orbit coupling a gap in r²SCAN is usually too narrow, unless the bands are inverted, so it needn't be nearer the real one than the gap without."], "caution": "Some of these results are doubtful; see the notes after them.", "structure": {"cell": {"a": 4.385, "c": 14.842}, "sites": [["Cs", "4e", 0, 0, 0.3473], ["Pu", "2a", 0, 0, 0], ["O", "4c", 0, 0.5, 0], ["O", "4e", 0, 0, 0.1263]], "relaxed_in": "r²SCAN", "starting_structure": "a calculated one from the Materials Project"}, "values": {"magnetic_order": "antiferromagnetic", "kind_of_order_is_decided_in_this_method": true, "net_moment_μB_per_formula_unit": 0.0, "site_moments_μB": {"Pu": [1.9, -1.9], "O2": [0.1, -0.1]}, "with_spin_orbit": {"sizes_of_spin_moments_μB": {"Pu": 1.71}}, "without_it_on_the_same_k_points": {"sizes_of_spin_moments_μB": {"Pu": 1.9}}, "list_of_orders": [{"order": "the ground state's order (spins opposed in all of the Pu–Pu pairs at 4.39 Å and half at 8.04 Å)", "energy_meV_per_magnetic_atom": -16.4}, {"order": "spins opposed in half of the Pu–Pu pairs at 4.39 Å and half at 8.04 Å", "energy_meV_per_magnetic_atom": -0.1}, {"order": "spins opposed in none of the Pu–Pu pairs at 4.39 Å and all at 8.04 Å", "energy_meV_per_magnetic_atom": -0.1}, {"order": "parallel spins", "energy_meV_per_magnetic_atom": 0}]}, "ground_state": {"method": "r²SCAN", "program": "dft", "energy_above_hull_meV_per_atom": 0}, "notes_on_the_results": {"notes": ["By their coarse meshes of k-points, the list's energies can be several meV off.", "Spins are opposed in all of the Pu–Pu pairs at 4.38 Å and in none at 6.20 Å. The spins form alternating (110) layers, 3.1 Å apart. The pairs that O bridges at over 140° are Pu–O–Pu at 4.38 Å (180°), all opposed.", "This is the lowest state found from five collinear starts. The list's distances and energies, per Pu, are from rougher runs with fewer k-points, on the structure relaxed from parallel spins. With the two compared states relaxed and with the full k-points, this state lies 16.4 meV per Pu below parallel spins. The list leaves out the state without moments, which lies at +553. In the list, the state at 0 is a metal."]}}